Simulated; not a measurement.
{"formula": "Hf4CuSnC2", "space_group": "P-6m2", "property": "orbital make-up of the electronic states", "method": {"name": "r²SCAN, with Löwdin's projections of the states", "program": "our DFT code", "known_error": "In our tests on 61 crystals, our DFT code and VASP agreed within 0.05 eV on a centre and 1 point on a share nine times in ten, but another choice of orbitals often changes a share by 10 to 60% of itself, and typically moves a centre by 0.1 eV, or by 0.3 for an early metal's d and 0.7 for a metal's p."}, "notes": ["Our DFT code projects the states on free atoms' orbitals, made orthogonal by Löwdin's method, and our own script averages over energy, so counts and shares are approximate.", "A shell's centre is the mean energy of the middle 80% of its filled states, over all its element's atoms, and its marks are the means around their 10% and 90% points. Its count includes its share of the bonds, so a formally empty shell has one too.", "Energies are from the Fermi level, and states are counted down to −12 eV, or −17 for Hf 5d, Sn 5s, Sn 5p and C 2p. A shell may have gaps between its marks, so its centre is a mean and needn't be a level. Weight in a distant band can pull a mark far out, and the centre too.", "Densities of states are of both spins, and are converged to about 5%, except beside narrow peaks and in dips. Those at the Fermi level are averaged over about 0.1 eV, so beside a steep edge they take in its tail.", "The rest of the states lies in shells that aren't named, such as most elements' outer s, or in no orbital, as between the atoms. Most metals' empty p shells aren't projected on, so their neighbours' counts and shares take in part of that weight.", "These states are calculated without spin–orbit coupling, which would split Hf 5d and Sn 5p."], "structure": {"cell": {"a": 3.295, "c": 13.909}, "sites": [["Hf", "2g", 0, 0, 0.3276], ["Hf", "2h", "1/3", "2/3", 0.1465], ["Cu", "1a", 0, 0, 0], ["Sn", "1d", "1/3", "2/3", 0.5], ["C", "2i", "2/3", "1/3", 0.2401]], "relaxed_in": "r²SCAN", "starting_structure": "a calculated one from the Open Quantum Materials Database"}, "values": {"filled_shells": {"Hf 5d": {"electrons_per_atom": 3.0, "centre_eV": -2.98, "lower_mark_eV": null, "upper_mark_eV": -0.5}, "Cu 3d": {"electrons_per_atom": 9.7, "centre_eV": -3.27, "lower_mark_eV": -3.8, "upper_mark_eV": -2.6}, "Sn 5s": {"electrons_per_atom": 1.4, "centre_eV": -7.82, "lower_mark_eV": -10.3, "upper_mark_eV": -3.5}, "Sn 5p": {"electrons_per_atom": 2.8, "centre_eV": -3.38, "lower_mark_eV": null, "upper_mark_eV": -1.4}, "C 2p": {"electrons_per_atom": 3.3, "centre_eV": -3.68, "lower_mark_eV": -5.5, "upper_mark_eV": -2.5}}, "states_at_the_fermi_level_per_eV_per_atom": 0.69, "mean_states_per_eV_per_atom_in_ranges_from_the_fermi_level": {"−1.5 to 0 eV": 0.4, "−0.3 to 0 eV": 0.43, "0 to 0.3 eV": 0.57, "0 to 1.5 eV": 0.41}, "shares_at_the_fermi_level_percent": {"Hf 5d": 70, "C 2p": 6, "Cu 3d": 3, "Sn 5p": 3, "the rest": 18}, "states_at_the_fermi_level_per_eV_per_atom_of_its_element": {"Hf 5d": 0.97, "Cu 3d": 0.17, "Sn 5s": 0.015, "Sn 5p": 0.15, "C 2p": 0.16}}, "ground_state": {"method": "r²SCAN", "program": "our DFT code", "energy_above_hull_meV_per_atom": 100, "magnetic_order": "none"}, "notes_on_the_results": {"notes": ["Part of Hf 5d lies far down, among the s bands, which pull its lower mark down to −8.1 eV, so that isn't given as a value.", "Part of Sn 5p lies far down, among the s bands, which pull its lower mark down to −7.7 eV, so that isn't given as a value.", "Within 1.5 eV of the Fermi level the density of states, per eV and atom and averaged over about 0.1 eV, is highest (0.71) at the upper end of that range. Within 1.5 eV of the Fermi level it is lowest (0.24) at +0.50 eV."]}, "run_times": {"this_property": ["Our DFT code, r²SCAN single point with density of states (8 atoms, 432 k-points, 2,645-point k-mesh for the density of states): 2.4 min on 4 vCPUs (Intel Xeon)."]}}